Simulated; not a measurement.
{"formula": "Rb2Mn(SO4)F3", "space_group": "P2_1/c", "property": "magnetic ground state among collinear orders", "method": {"name": "r²SCAN+U (U = 1.7 eV on Mn)", "program": "dft", "known_error": "On oxides and halides with a U in our tests, it told rightly whether a magnet has a net moment or is an antiferromagnet in 158 of 184, missed measured ordered moments by 0.3 μB on average, and gave an order to 10 of 11 that really have none. Its competing phases and elements may have used any of our builds. Put on one zero, their energies agreed within 0.13 meV per atom in nine of ten, but about one magnetic run in fifty ended in another state."}, "notes": ["The moments are spins alone, and a site's is that within a sphere whose radius is about 0.4 of its atom's shortest bond.", "A label such as Mn1 counts that element's sites, in the structure's order.", "In our tests on oxides, the gap in r²SCAN with a U missed measured ones by 0.5 eV on average, and was about as often too wide as too narrow."], "caution": "Some of these results are doubtful; see the notes after them.", "values": {"magnetic_order": "antiferromagnetic", "kind_of_order_is_decided_in_this_method": true, "net_moment_μB_per_formula_unit": 0.0, "site_moments_μB": {"Mn1": [3.24, -3.24], "Mn2": [3.27, -3.27]}, "list_of_orders": [{"order": "the ground state's order (spins opposed in all of the Mn1–Mn2 pairs at 3.66 Å and all of the Mn1–Mn1 pairs at 7.10 Å)", "energy_meV_per_magnetic_atom": -5.4}, {"order": "spins opposed in all of the Mn1–Mn2 pairs at 3.66 Å and half of the Mn1–Mn1 pairs at 7.10 Å", "energy_meV_per_magnetic_atom": -5.4}, {"order": "spins opposed in all of the Mn1–Mn2 pairs at 3.66 Å and none of the Mn1–Mn1 pairs at 7.10 Å", "energy_meV_per_magnetic_atom": -5.4}, {"order": "parallel spins", "energy_meV_per_magnetic_atom": 0}]}, "structure": {"cell": {"a": 7.322, "b": 11.139, "c": 8.813, "beta": 92.64}, "sites": [["Rb", "4e", 0.1967, 0.19, 0.3267], ["Rb", "4e", 0.2961, 0.6897, 0.8222], ["Mn", "2a", 0, 0, 0], ["Mn", "2b", 0.5, 0, 0], ["S", "4e", 0.2502, 0.0013, 0.6957], ["O", "4e", 0.106, 0.0561, 0.788], ["O", "4e", 0.175, 0.5971, 0.103], ["O", "4e", 0.3353, 0.0953, 0.6076], ["O", "4e", 0.394, 0.5552, 0.3043], ["F", "4e", 0.0274, 0.6587, 0.455], ["F", "4e", 0.239, 0.0036, 0.1011], ["F", "4e", 0.4793, 0.1583, 0.9448]], "relaxed_in": "r²SCAN+U (U = 1.7 eV on Mn)", "starting_structure": "a measured one from the Crystallography Open Database"}, "ground_state": {"method": "r²SCAN+U", "program": "dft", "energy_above_hull_meV_per_atom": 0}, "notes_on_the_results": {"notes": ["By their coarse meshes of k-points, the list's energies can be several meV off.", "Spins are opposed in all of the Mn1–Mn2 pairs at 3.66 Å. The spins form alternating (110) layers, 3.1 Å apart.", "This is the lowest state found from 13 collinear starts. The list's distances and energies, per Mn, are from rougher runs with fewer k-points, on the structure relaxed from parallel spins. With the two compared states relaxed and with the full k-points, this state lies 6.0 meV per Mn below parallel spins. The list leaves out further states, from −2.7 up.", "The electrons with a U may settle in several states, and this is the lowest that a search found in this cell."]}}